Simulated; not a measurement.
{"step": "CH3C(O)CHC(CH2)O* → CH2C(O)CHC(CH2)O* + H*", "face": "Rh(211)", "about": "Part of a network of reactions for the thermal atomic layer deposition of Rh on itself. The slab was cut from the crystal at rev-vdW-DF2's lattice (a = 3.811 Å), and is 8.4 Å thick, with its lowest 50% of atoms held. It has (111) terraces three atoms wide, between (100) steps. In rev-vdW-DF2's tests of this slab with Cl, CO and an adatom, a finer k-mesh than the energies' moved an energy of adsorption by up to 0.02 eV (1.3%), a wider cell (where the site was the same) by 0.006 eV (0.4%), and more held layers by 0.03 eV (1.7%), where the percentages are of those energies' mean size. The clean slab has no moment in rev-vdW-DF2, but r²SCAN+rVV10 has a magnetic state that is 2 meV an atom lower, which isn't used.", "method": "Plane-wave PAW DFT in our DFT code. rev-vdW-DF2 made the structures and vibrations, from starts that learned potentials proposed, and r²SCAN+rVV10, optB88-vdW and RPBE are single points on those structures. optB88-vdW is close kin to rev-vdW-DF2, so their agreement shows little, and RPBE has no dispersion, so it binds large fragments too weakly. A star marks what is adsorbed. Each fragment is alone in its cell on a clean face, where a film that grows is crowded and rough. Energies are electronic, with no zero-point energy unless they say so. The slab is Rh72, with its lowest 36 atoms held, in a cell of 1.07 nm² by 25 Å, with a dipole correction. Its k-mesh is 2×2 shifted for structures and 3×3 for energies, which are extrapolated from a Gaussian smearing of 0.2 eV. Each energy had a search for lower electronic states. rev-vdW-DF2's also tested for a magnet, and the other methods have spin only where it found one. Wavenumbers are with the slab held still, so by the reduced mass the stretch of a bond to one of its atoms is too low, by up to about half where that atom is much the lighter. Reactants and products are each at their lowest found, and apart, from runs that aren't among those timed here. Atoms count as bonded within 1.22 times the sum of their covalent radii plus 0.1 Å, and hollows of different stacking aren't told apart.", "search": "The learned potential PET-MAD began 18 scans and 40 guesses with the bonds half made, and refined the lowest, which it also tried at 24 other places. Another learned potential climbed from 32 copies of the lowest tops. DFT tried 3 of the lowest paths, and a lower one may exist. Moves between sites and conformers are taken to be faster than the step. One calculator jumped between all these structures, which is the likely cause of any warning on its trajectory's energy.", "known_errors": ["Against 15 barriers of small molecules on Ru, Rh, Ir and NiAl, derived from measurements (three are those of functionals that match molecular beams, one of them RPBE), the mean absolute error was 0.41 eV (46% of the mean size) in rev-vdW-DF2, 0.50 (55%) in r²SCAN+rVV10, 0.35 (39%) in optB88-vdW and 0.16 (18%) in RPBE. On average rev-vdW-DF2 put the 7 from the gas 0.56 eV (77%) too low, the 5 splittings on the surface 0.29 eV (31%) too low and the 3 recombinations 0.28 eV (22%) too high. In rev-vdW-DF2, 29 differences between them of over 0.2 eV (0.87 on average) were 58% off, and 86% had the right sign. So rev-vdW-DF2 missed our pass mark (0.2 eV and 25%, with differences under 50% off and 85% right in sign). RPBE met it. Trends between faces are barely tested. No measured case had a halogen, a precursor or a large ligand, or was on Mo or a silicide.", "A random 162 steps were searched again on PET-MAD alone, about three times as hard and from another seed. In rev-vdW-DF2 its top was over 0.1 eV lower (about 14% of a typical barrier) in 24, and that much higher in 11. Only 10 of the lower ones were converged saddles that lead to the products, and those were at most 0.5 eV lower.", "As a test of the program alone, VASP made r²SCAN+rVV10 single points on the same structures for 1099 steps of smaller fragments without spin. Its barriers differed from our DFT code's by a mean 0.004 eV (0.6% of their mean size), and by at most 0.03."], "outcome": "The top is a saddle that was converged on DFT's forces, with a negative curvature along its mode. DFT relaxations from its two sides gave the structures before and after it. Those could stop at 0.05 eV/Å, so either may be a shelf and no true minimum.", "top_above_the_reactants_eV": {"rev-vdW-DF2": 0.53, "r²SCAN+rVV10": 0.48, "optB88-vdW": 0.59, "RPBE": 0.84, "range": "0.36 eV, 59% of their mean size (0.11 eV without RPBE)"}, "reaction_energy_eV": {"rev-vdW-DF2": -0.23, "r²SCAN+rVV10": -0.37, "optB88-vdW": -0.19, "RPBE": 0.18, "range": "0.55 eV, 227% of their mean size (0.18 eV without RPBE)", "signs": "differ, but only by RPBE's"}, "rates": {"about": "By transition-state theory, at kT/h over the highest in free energy of the top and the two sides, with no tunnelling, diffusion or count of equivalent paths. Where two fragments meet, a constant is per site, and is to be multiplied by both coverages. The adsorbate's atoms vibrate harmonically on a rigid slab, with imaginary modes and those under 50 cm⁻¹ raised to that, which understates the entropy of what is loosely bound.", "°C": [200, 300, 400], "forward": {"rev-vdW-DF2_zero_point_change_to_the_top_eV": -0.15, "rev-vdW-DF2_prefactor_over_the_top_at_300_°C_per_s": "2.6e+12", "log10_rate_constant_per_s": {"rev-vdW-DF2": [8.3, 9.0, 9.6], "r²SCAN+rVV10": [8.8, 9.5, 9.9], "optB88-vdW": [7.7, 8.5, 9.2], "RPBE": [5.0, 6.4, 7.3], "range": [3.8, 3.1, 2.6], "range_without_RPBE": [1.1, 1.0, 0.7]}}, "backward": {"rev-vdW-DF2_zero_point_change_to_the_top_eV": -0.01, "rev-vdW-DF2_prefactor_over_the_top_at_300_°C_per_s": "1.2e+13", "log10_rate_constant_per_s": {"rev-vdW-DF2": [4.9, 6.4, 7.4], "r²SCAN+rVV10": [4.0, 5.6, 6.7], "optB88-vdW": [4.8, 6.3, 7.3], "RPBE": [6.1, 7.4, 8.3], "range": [2.1, 1.8, 1.6], "range_without_RPBE": [0.9, 0.8, 0.7]}}}, "in_rev-vdW-DF2": {"apart": {"CH3C(O)CHC(CH2)O*": "C to 1 Rh (×4); O to 1 Rh (×2)", "CH2C(O)CHC(CH2)O*": "C to 1 Rh (×3); O to 1 Rh (×2)", "H*": "H to 2 Rh"}, "along_the_path": {"before": {"eV_against_the_top_on_the_structures_mesh": -0.22, "parting_C9–H12_Å": 1.12, "bonded": "C to 1 Rh (×3); O to 1 Rh (×2)"}, "top": {"eV_against_the_top_on_the_structures_mesh": 0.0, "parting_C9–H12_Å": 1.42, "bonded": "C to 1 Rh (×4); O to 1 Rh (×2); H to 1 Rh"}, "after": {"eV_against_the_top_on_the_structures_mesh": -0.65, "parting_C9–H12_Å": 2.54, "bonded": "C to 1 Rh (×3); O to 1 Rh (×2); H to 2 Rh"}}, "at_the_top": {"bonds_to_the_slab_Å": {"C1–Rh(s)": [2.14], "O5–Rh(s)": [2.12], "C6–Rh(s)": [2.17], "C8–Rh(s)": [2.51], "C9–Rh(s)": [2.27], "H12–Rh(s)": [1.68], "O13–Rh(s)": [2.05]}, "own_bonds_Å": {"C1–C4": 1.46, "C4–O5": 1.3, "C4–C6": 1.47, "C6–C8": 1.48, "C8–C9": 1.48, "C8–O13": 1.31}, "bader_charge_e": -0.75, "bader_charges_e": {"C1": -0.12, "C4": 0.73, "O5": -1.08, "C6": -0.11, "C8": 0.69, "C9": -0.1, "O13": -1.05}, "work_function_eV": {"clean": 5.15, "with_it": 4.77}, "d_band_centre_of_the_bonded_atoms_when_clean_eV": -1.7, "largest_move_of_a_slab_atom_Å": 0.2, "wavenumbers_cm-1": "774i 78 113 115 227 243 273 309 337 361 377 403 424 502 580 625 668 699 813 875 886 919 948 1010 1077 1108 1139 1225 1282 1315 1354 1389 1398 1736 2975 2989 3036 3055 3069", "structure_Å": "C1 0.00 0.00 1.32; H2 -1.08 -0.12 1.46; H3 0.45 0.79 1.94; C4 0.71 -1.27 1.40; O5 0.07 -2.40 1.48; C6 2.18 -1.35 1.45; H7 2.55 -2.36 1.67; C8 3.10 -0.26 1.83; C9 4.47 -0.58 2.28; H10 4.57 -1.59 2.68; H11 4.85 0.19 2.97; H12 5.63 -0.74 1.49; O13 2.69 0.98 1.95; Rh(s) 0.40 0.78 -0.64; Rh(s) -1.22 -3.34 0.08; Rh(s) 2.48 -0.93 -0.65; Rh(s) 4.92 -0.12 0.10; Rh(s) 2.85 1.71 0.05"}}, "run_times": ["a search for a fragment's poses with the learned potential PET-MAD (85 atoms): 964 s on 16 vCPUs (Intel Xeon).", "a search for a step's saddles with the learned potential PET-MAD (85 atoms): 504 s on 16 vCPUs (AMD EPYC).", "rev-vdW-DF2 search for a saddle and its ends in our DFT code, with the learned potential PET-MAD choosing the steps (85 atoms): 728 s on 16 vCPUs (AMD EPYC).", "rev-vdW-DF2 relaxation of a slab in our DFT code (72 atoms): 34 s on 16 vCPUs (AMD EPYC).", "rev-vdW-DF2 single point on a slab in our DFT code, with a search for lower electronic states, 3 runs (72 to 85 atoms): 25 to 1,131 s each on 16 vCPUs (AMD EPYC, Intel Xeon).", "r²SCAN+rVV10 single point on a slab in our DFT code, with a search for lower electronic states, 2 runs (72 to 85 atoms): 122 to 379 s each on 16 vCPUs (AMD EPYC).", "optB88-vdW single point on a slab in our DFT code, with a search for lower electronic states, 2 runs (72 to 85 atoms): 38 to 56 s each on 16 vCPUs (AMD EPYC).", "RPBE single point on a slab in our DFT code, with a search for lower electronic states, 2 runs (72 to 85 atoms): 29 to 46 s each on 16 vCPUs (AMD EPYC).", "searches for saddles and their ends with a learned potential, and not DFT (85 atoms): 28 s on one shared H100.", "rev-vdW-DF2 force constants of an adsorbate by finite differences in our DFT code, 3 runs (85 atoms): 468 to 518 s each on 16 vCPUs (AMD EPYC)."]}